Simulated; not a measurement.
{"material": "Sn(100) on Ga-ended Ti₂GaC(0001) (211 MAX structure)", "family": "metal films on conducting carbides and nitrides", "design": {"metal": "Sn(100)", "substrate": "Ti2GaC(0001):Ga"}, "interface": "Sn(100) on Ga-ended Ti₂GaC(0001) (211 MAX structure)", "metal_structure": "β-tin", "model": "A clean film on a clean face, at 0 K. It is strained to a common cell with at least six of its atoms to a layer, and never to a smaller one or a multiple of that, even where the two lattices match, so it usually meets the face at many different sites. The work of adhesion is the work to part them, or twice the metal's surface energy if that is less. The contact angle follows from it by the Young–Dupré equation.", "method": "r²SCAN+rVV10 with PAW at 450 eV, in the DFT code. The learned potential PET-MAD searched for the face's reconstruction and the film's placing, and DFT relaxed the lowest that it found, with the ceramic's lower half held and the film's outer layers rigid. There is no dipole correction. Each material's crystal and surface energy, and an insulator's band edges, were calculated once beforehand, and aren't among this design's timed runs.", "check_against_measurements": {"summary": "The work of adhesion was compared with published wetting, mostly read at second hand (Samsonov 1980, Xiao 1996, Nicholas 1998, Frage 2002, and others). Nearly all is of liquid drops, whose works were divided by 0.78, the median ratio of the liquids' measured tensions to the calculated surface energies. Only six pairs on these crystals were scored, too few for a verdict. Changes between Ag, Cu, Co and Ni on TiN were 0.89 J/m² off, against 1.68 for predicting none. The one change of substrate was 2.7 J/m² off, against a single doubtful angle for Co on ZrN, so the least change is supported only for a change of metal. On TiN and TiC, Ag, Cu, Co and Sn came out 0.5 to 1.2 J/m² too high. Pairs that reacted in the laboratory or were disputed were left out, though some are allowed here, such as Co on TiC. The angle was not scored, and the height is unchecked. Those six are all on the rock salt structure. Two that were found later, Cu on Mo₂C and Ag on Ti₂SnC, were missed by 0.1 and 0.2 J/m². The second was calculated to wet fully, so its value is just twice silver's surface energy. The other structures are unchecked, as are films of Sb, Bi and compounds.", "properties": {"work of adhesion": {"bar": "missed, with an error in a change of 1.30 J/m² where at most 0.45 was allowed, on 4 independent changes where 8 were needed", "least_change_taken_as_resolved": "1.5 J/m²"}}}, "known_limit": "The work to part is the strained film's, while the metal's surface energy is the unstrained one. The contact angle, the cap on the work of adhesion and any interface energy therefore mix the two, and may be biased where the strain changes the film's area by over 5%, as it does in this cell. The size of that bias wasn't calculated.", "warnings": ["This face's ending names its highest atoms, or an ionic crystal's highest cation, which needn't make up its whole outer plane."], "work_of_adhesion_J_per_m2": 1.19, "work_to_part_J_per_m2": 1.46, "work_to_part_before_sides_relax_J_per_m2": 1.65, "work_to_part_by_PET_MAD_J_per_m2": 1.19, "given_back_as_sides_relax_J_per_m2": {"film": 0.16, "ceramic": 0.03}, "contact_angle_degrees": 0, "metal_surface_energy_J_per_m2": 0.59, "ceramic_surface_energy_mean_of_both_faces_J_per_m2": 2.48, "first_layer_above_highest_ceramic_atom_angstrom": 2.42, "first_layer_to_nearest_ceramic_atom": {"Sn–Ti": {"least_angstrom": 4.39, "mean_angstrom": 4.79, "film_atoms": 10, "film_atoms_near_the_least": 4, "near_means_within_angstrom": 0.35}, "Sn–C": {"least_angstrom": 5.74, "mean_angstrom": 5.92, "film_atoms": 10, "film_atoms_near_the_least": 8, "near_means_within_angstrom": 0.35}, "Sn–Ga": {"least_angstrom": 2.71, "mean_angstrom": 2.83, "film_atoms": 10, "film_atoms_near_the_least": 10, "near_means_within_angstrom": 0.35}}, "in_the_top_angstrom_of_a_cell_of_the_bare_face": "1 Ga", "area_angstrom2": 97.4, "film_principal_strains": [0.0435, 0.0083], "angle_as_laid_between_film_shortest_in_plane_bond_and_face_shortest_repeat_degrees": 14.6, "k_mesh": [4, 2, 1], "crystals": ["Ti₂GaC is indexed in P63/mmc, with a = 3.061 Å, c = 13.313 Å, as DFT relaxed it. It started from the Materials Project's entry mp-12537, which PET-MAD relaxed first."], "structure_relaxed_by_PET_MAD": {"cell_angstrom": [[-6.122, 0.0, 0.0], [0.0, -15.906, 0.0], [0.0, 0.0, 33.383]], "elements": ["Ti", "Ti", "Ti", "Ti", "Ti", "Ti", "Ti", "Ti", "Ti", "Ti", "Ti", "Ti", "C", "C", "C", "C", "C", "C", "C", "C", "C", "C", "C", "C", "Ti", "Ti", "Ti", "Ti", "Ti", "Ti", "Ti", "Ti", "Ti", "Ti", "Ti", "Ti", "Ga", "Ga", "Ga", "Ga", "Ga", "Ga", "Ga", "Ga", "Ga", "Ga", "Ga", "Ga", "Ti", "Ti", "Ti", "Ti", "Ti", "Ti", "Ti", "Ti", "Ti", "Ti", "Ti", "Ti", "C", "C", "C", "C", "C", "C", "C", "C", "C", "C", "C", "C", "Ti", "Ti", "Ti", "Ti", "Ti", "Ti", "Ti", "Ti", "Ti", "Ti", "Ti", "Ti", "Ga", "Ga", "Ga", "Ga", "Ga", "Ga", "Ga", "Ga", "Ga", "Ga", "Ga", "Ga", "Sn", "Sn", "Sn", "Sn", "Sn", "Sn", "Sn", "Sn", "Sn", "Sn", "Sn", "Sn", "Sn", "Sn", "Sn", "Sn", "Sn", "Sn", "Sn", "Sn", "Sn", "Sn", "Sn", "Sn", "Sn", "Sn", "Sn", "Sn", "Sn", "Sn", "Sn", "Sn", "Sn", "Sn", "Sn", "Sn", "Sn", "Sn", "Sn", "Sn"], "positions_angstrom": [[-3.062, -12.372, 5.5], [-0.001, -12.372, 5.5], [-1.531, -9.721, 5.5], [-3.062, -7.07, 5.5], [-4.592, -9.721, 5.5], [-0.001, -7.07, 5.5], [-1.531, -4.419, 5.5], [-3.062, -1.768, 5.5], [-4.592, -4.419, 5.5], [-0.001, -1.768, 5.5], [-1.531, -15.024, 5.5], [-4.592, -15.024, 5.5], [-4.593, -13.256, 6.615], [-1.532, -13.256, 6.615], [-3.062, -10.605, 6.615], [-4.593, -7.954, 6.615], [-0.001, -10.605, 6.615], [-1.532, -7.954, 6.615], [-3.062, -5.303, 6.615], [-4.593, -2.652, 6.615], [-0.001, -5.303, 6.615], [-1.532, -2.652, 6.615], [-3.062, -0.0, 6.615], [-0.001, -0.0, 6.615], [-4.593, -11.488, 7.781], [-1.532, -11.488, 7.781], [-3.062, -8.837, 7.781], [-4.593, -6.186, 7.781], [-0.001, -8.837, 7.781], [-1.532, -6.186, 7.781], [-3.062, -3.535, 7.781], [-4.593, -0.884, 7.781], [-0.001, -3.535, 7.781], [-1.532, -0.884, 7.781], [-3.062, -14.139, 7.781], [-0.001, -14.139, 7.781], [-3.061, -12.372, 9.956], [0.0, -12.372, 9.956], [-1.531, -9.72, 9.956], [-3.061, -7.07, 9.956], [-4.592, -9.72, 9.956], [0.0, -7.07, 9.956], [-1.531, -4.418, 9.956], [-3.061, -1.767, 9.956], [-4.592, -4.418, 9.956], [0.0, -1.767, 9.956], [-1.531, -15.023, 9.956], [-4.592, -15.023, 9.956], [-4.593, -11.491, 12.15], [-1.526, -11.491, 12.15], [-3.06, -8.827, 12.151], [-4.585, -6.192, 12.14], [0.001, -8.835, 12.147], [-1.535, -6.192, 12.14], [-3.06, -3.539, 12.122], [-4.592, -0.878, 12.129], [0.001, -3.533, 12.118], [-1.527, -0.878, 12.129], [-3.06, -14.134, 12.149], [0.002, -14.136, 12.154], [-4.592, -13.257, 13.308], [-1.527, -13.258, 13.307], [-3.059, -10.602, 13.278], [-4.584, -7.944, 13.303], [-6.12, -10.615, 13.292], [-1.536, -7.944, 13.303], [-3.06, -5.306, 13.283], [-4.598, -2.65, 13.262], [-6.121, -5.305, 13.257], [-1.522, -2.651, 13.262], [-3.059, -0.009, 13.271], [-6.12, 0.0, 13.283], [-3.06, -12.364, 14.449], [-6.121, -12.392, 14.471], [-1.524, -9.71, 14.434], [-3.061, -7.046, 14.489], [-4.593, -9.71, 14.433], [-6.123, -7.065, 14.439], [-1.517, -4.412, 14.412], [-3.061, -1.797, 14.396], [-4.602, -4.411, 14.411], [-6.121, -1.754, 14.424], [-1.544, -15.032, 14.446], [-4.575, -15.032, 14.447], [-4.556, -11.38, 16.598], [-1.56, -11.379, 16.597], [-3.059, -8.993, 16.603], [-4.79, -6.02, 16.626], [0.006, -8.897, 16.577], [-1.361, -6.034, 16.633], [-3.059, -3.686, 16.545], [-4.429, -0.874, 16.587], [0.004, -3.469, 16.567], [-1.699, -0.87, 16.583], [-3.06, -13.995, 16.627], [-0.001, -14.598, 16.636], [-9.173, -17.323, 19.056], [-9.172, -20.537, 19.13], [-9.169, -23.75, 19.125], [-9.181, -26.914, 19.098], [-9.172, -30.136, 19.336], [-6.112, -17.725, 18.906], [-6.114, -20.969, 19.078], [-6.108, -24.151, 19.213], [-6.121, -27.314, 19.011], [-6.111, -30.326, 19.356], [-6.105, -15.866, 22.071], [-6.099, -18.994, 22.095], [-6.106, -22.182, 22.116], [-6.104, -25.391, 22.06], [-6.106, -28.516, 22.116], [-9.166, -16.081, 22.11], [-9.16, -19.25, 22.085], [-9.167, -22.433, 22.102], [-9.165, -25.587, 22.094], [-9.166, -28.744, 22.077], [-9.168, -17.15, 24.95], [-9.168, -20.332, 24.95], [-9.168, -23.513, 24.95], [-9.168, -26.694, 24.95], [-9.168, -29.875, 24.95], [-6.107, -17.946, 24.95], [-6.107, -21.127, 24.95], [-6.107, -24.308, 24.95], [-6.107, -27.49, 24.95], [-6.107, -30.671, 24.95], [-6.107, -15.56, 27.883], [-6.107, -18.741, 27.883], [-6.107, -21.922, 27.883], [-6.107, -25.104, 27.883], [-6.107, -28.285, 27.883], [-9.168, -16.355, 27.883], [-9.168, -19.536, 27.883], [-9.168, -22.718, 27.883], [-9.168, -25.899, 27.883], [-9.168, -29.08, 27.883]]}, "structure_relaxed_by_DFT": {"cell_angstrom": [[-6.122, 0.0, 0.0], [0.0, -15.906, 0.0], [0.0, 0.0, 33.383]], "elements": ["Ti", "Ti", "Ti", "Ti", "Ti", "Ti", "Ti", "Ti", "Ti", "Ti", "Ti", "Ti", "C", "C", "C", "C", "C", "C", "C", "C", "C", "C", "C", "C", "Ti", "Ti", "Ti", "Ti", "Ti", "Ti", "Ti", "Ti", "Ti", "Ti", "Ti", "Ti", "Ga", "Ga", "Ga", "Ga", "Ga", "Ga", "Ga", "Ga", "Ga", "Ga", "Ga", "Ga", "Ti", "Ti", "Ti", "Ti", "Ti", "Ti", "Ti", "Ti", "Ti", "Ti", "Ti", "Ti", "C", "C", "C", "C", "C", "C", "C", "C", "C", "C", "C", "C", "Ti", "Ti", "Ti", "Ti", "Ti", "Ti", "Ti", "Ti", "Ti", "Ti", "Ti", "Ti", "Ga", "Ga", "Ga", "Ga", "Ga", "Ga", "Ga", "Ga", "Ga", "Ga", "Ga", "Ga", "Sn", "Sn", "Sn", "Sn", "Sn", "Sn", "Sn", "Sn", "Sn", "Sn", "Sn", "Sn", "Sn", "Sn", "Sn", "Sn", "Sn", "Sn", "Sn", "Sn", "Sn", "Sn", "Sn", "Sn", "Sn", "Sn", "Sn", "Sn", "Sn", "Sn", "Sn", "Sn", "Sn", "Sn", "Sn", "Sn", "Sn", "Sn", "Sn", "Sn"], "positions_angstrom": [[-3.062, -12.372, 5.5], [-0.001, -12.372, 5.5], [-1.531, -9.721, 5.5], [-3.062, -7.07, 5.5], [-4.592, -9.721, 5.5], [-0.001, -7.07, 5.5], [-1.531, -4.419, 5.5], [-3.062, -1.768, 5.5], [-4.592, -4.419, 5.5], [-0.001, -1.768, 5.5], [-1.531, -15.024, 5.5], [-4.592, -15.024, 5.5], [-4.593, -13.256, 6.615], [-1.532, -13.256, 6.615], [-3.062, -10.605, 6.615], [-4.593, -7.954, 6.615], [-0.001, -10.605, 6.615], [-1.532, -7.954, 6.615], [-3.062, -5.303, 6.615], [-4.593, -2.652, 6.615], [-0.001, -5.303, 6.615], [-1.532, -2.652, 6.615], [-3.062, -0.0, 6.615], [-0.001, -0.0, 6.615], [-4.593, -11.488, 7.781], [-1.532, -11.488, 7.781], [-3.062, -8.837, 7.781], [-4.593, -6.186, 7.781], [-0.001, -8.837, 7.781], [-1.532, -6.186, 7.781], [-3.062, -3.535, 7.781], [-4.593, -0.884, 7.781], [-0.001, -3.535, 7.781], [-1.532, -0.884, 7.781], [-3.062, -14.139, 7.781], [-0.001, -14.139, 7.781], [-3.061, -12.372, 9.956], [0.0, -12.372, 9.956], [-1.531, -9.72, 9.956], [-3.061, -7.07, 9.956], [-4.592, -9.72, 9.956], [0.0, -7.07, 9.956], [-1.531, -4.418, 9.956], [-3.061, -1.767, 9.956], [-4.592, -4.418, 9.956], [0.0, -1.767, 9.956], [-1.531, -15.023, 9.956], [-4.592, -15.023, 9.956], [-4.594, -11.5, 12.144], [-1.53, -11.5, 12.144], [-3.062, -8.837, 12.146], [-4.589, -6.194, 12.157], [-0.0, -8.84, 12.142], [-1.534, -6.194, 12.156], [-3.062, -3.552, 12.142], [-4.594, -0.893, 12.14], [-0.0, -3.545, 12.142], [-1.529, -0.893, 12.14], [-3.061, -14.147, 12.144], [-0.0, -14.149, 12.148], [-4.592, -13.264, 13.289], [-1.531, -13.264, 13.289], [-3.062, -10.611, 13.272], [-4.589, -7.954, 13.293], [-6.123, -10.622, 13.278], [-1.535, -7.954, 13.293], [-3.062, -5.317, 13.304], [-4.596, -2.658, 13.276], [-6.123, -5.308, 13.286], [-1.526, -2.658, 13.276], [-3.061, -0.01, 13.274], [-6.123, -0.009, 13.285], [-3.061, -12.374, 14.433], [-6.123, -12.395, 14.442], [-1.523, -9.728, 14.411], [-3.062, -7.09, 14.467], [-4.6, -9.728, 14.411], [-6.123, -7.076, 14.434], [-1.529, -4.416, 14.429], [-3.061, -1.784, 14.408], [-4.594, -4.415, 14.43], [-6.122, -1.771, 14.431], [-1.539, -15.036, 14.431], [-4.584, -15.036, 14.431], [-4.61, -11.444, 16.547], [-1.511, -11.443, 16.548], [-3.062, -9.128, 16.541], [-4.671, -6.106, 16.64], [0.001, -8.84, 16.518], [-1.455, -6.101, 16.64], [-3.058, -3.541, 16.535], [-4.494, -0.822, 16.548], [-0.006, -3.576, 16.546], [-1.622, -0.826, 16.549], [-3.067, -14.083, 16.556], [0.001, -14.325, 16.575], [-9.181, -17.125, 19.016], [-9.177, -20.278, 19.162], [-9.173, -23.411, 18.842], [-9.176, -26.771, 19.004], [-9.18, -29.959, 19.264], [-6.121, -17.705, 18.827], [-6.109, -20.937, 19.063], [-6.115, -24.122, 19.163], [-6.115, -27.281, 19.022], [-6.119, -30.378, 19.291], [-6.113, -15.914, 21.949], [-6.109, -19.025, 21.928], [-6.115, -22.216, 21.926], [-6.11, -25.417, 21.902], [-6.112, -28.551, 21.92], [-9.174, -15.977, 21.968], [-9.17, -19.167, 21.998], [-9.176, -22.367, 21.908], [-9.17, -25.502, 21.899], [-9.174, -28.698, 21.971], [-9.169, -17.151, 24.756], [-9.169, -20.332, 24.756], [-9.169, -23.513, 24.756], [-9.169, -26.694, 24.756], [-9.169, -29.876, 24.756], [-6.108, -17.946, 24.756], [-6.108, -21.127, 24.756], [-6.108, -24.309, 24.756], [-6.108, -27.49, 24.756], [-6.108, -30.671, 24.756], [-6.108, -15.56, 27.69], [-6.108, -18.741, 27.69], [-6.108, -21.923, 27.69], [-6.108, -25.104, 27.69], [-6.108, -28.285, 27.69], [-9.169, -16.355, 27.69], [-9.169, -19.537, 27.69], [-9.169, -22.718, 27.69], [-9.169, -25.899, 27.69], [-9.169, -29.08, 27.69]]}, "work_of_adhesion_is_capped": "The calculated work to part is larger than the metal's own work of cohesion, so the work of adhesion is the latter. The work to part is the interface's, and a margin of under about 0.1 J/m² doesn't settle which would break first.", "run_times": ["search of a film's placings with PET-MAD (136 atoms): 110 s on 16 vCPUs (AMD EPYC).", "r²SCAN+rVV10 relaxation of a slab, 5 runs (40 to 136 atoms): 38 to 708 s each on 16 vCPUs (AMD EPYC)."]}